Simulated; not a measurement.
{"formula": "CaRh3ZnGa", "space_group": "P-6m2", "property": "orbital make-up of the electronic states", "method": {"name": "r²SCAN, with Löwdin's projections of the states", "program": "our DFT code", "known_error": "In our tests on 61 crystals, our DFT code and VASP agreed within 0.05 eV on a centre and 1 point on a share nine times in ten, but another choice of orbitals often changes a share by 10 to 60% of itself, and typically moves a centre by 0.1 eV, or by 0.3 for an early metal's d and 0.7 for a metal's p."}, "notes": ["Our DFT code projects the states on free atoms' orbitals, made orthogonal by Löwdin's method, and our own script averages over energy, so counts and shares are approximate.", "A shell's centre is the mean energy of the middle 80% of its filled states, over all its element's atoms, and its marks are the means around their 10% and 90% points. Its count includes its share of the bonds, so a formally empty shell has one too.", "In our tests against measurement (in arXiv:1505.05245 and arXiv:2007.11150), r²SCAN put the d states of Zn and Cd 1.6 to 3.2 eV too high.", "Energies are from the Fermi level, and states are counted down to −12 eV, or −17 for Zn 3d, Ga 4s and Ga 4p. A shell may have gaps between its marks, so its centre is a mean and needn't be a level. Weight in a distant band can pull a mark far out, and the centre too.", "Densities of states are of both spins, and are converged to about 5%, except beside narrow peaks and in dips. Those at the Fermi level are averaged over about 0.1 eV, so beside a steep edge they take in its tail.", "The rest of the states lies in shells that aren't named, such as most elements' outer s, or in no orbital, as between the atoms. Most metals' empty p shells aren't projected on, so their neighbours' counts and shares take in part of that weight.", "The empty d shell of Ca is projected on for the shares, and not for the counts.", "The d shell of Ca is wide enough to take in part of the neighbours' states, so its weight at the Fermi level can be too high."], "structure": {"cell": {"a": 5.502, "c": 3.876}, "sites": [["Ca", "1a", 0, 0, 0], ["Rh", "3k", 0.4998, 0.5002, 0.5], ["Zn", "1c", "1/3", "2/3", 0], ["Ga", "1e", "2/3", "1/3", 0]], "relaxed_in": "r²SCAN", "starting_structure": "a calculated one from the Open Quantum Materials Database"}, "values": {"filled_shells": {"Rh 4d": {"electrons_per_atom": 8.6, "centre_eV": -2.04, "lower_mark_eV": -4.2, "upper_mark_eV": -0.5}, "Zn 3d": {"electrons_per_atom": 9.9, "centre_eV": -7.07, "lower_mark_eV": -7.3, "upper_mark_eV": -6.5}, "Ga 4s": {"electrons_per_atom": 1.3, "centre_eV": -6.85, "lower_mark_eV": -8.3, "upper_mark_eV": -2.3}, "Ga 4p": {"electrons_per_atom": 2.3, "centre_eV": -3.26, "lower_mark_eV": -5.6, "upper_mark_eV": -1.2}}, "states_at_the_fermi_level_per_eV_per_atom": 0.47, "mean_states_per_eV_per_atom_in_ranges_from_the_fermi_level": {"−1.5 to 0 eV": 1.18, "−0.3 to 0 eV": 0.51, "0 to 0.3 eV": 0.51, "0 to 1.5 eV": 0.41}, "shares_at_the_fermi_level_percent": {"Rh 4d": 67, "Ga 4p": 9, "Ca 3d": 6, "Ga 4s": 4, "Zn 3d": 1, "the rest": 13}, "states_at_the_fermi_level_per_eV_per_atom_of_its_element": {"Ca 3d": 0.18, "Rh 4d": 0.63, "Zn 3d": 0.02, "Ga 4s": 0.1, "Ga 4p": 0.25}}, "ground_state": {"method": "r²SCAN", "program": "our DFT code", "energy_above_hull_meV_per_atom": 77, "magnetic_order": "none"}, "notes_on_the_results": {"notes": ["Within 1.5 eV of the Fermi level the density of states, per eV and atom and averaged over about 0.1 eV, is highest (1.89) at −0.60 eV. Within 1.5 eV of the Fermi level it is lowest (0.24) at the upper end of that range."]}, "run_times": {"this_property": ["Our DFT code, r²SCAN single point with density of states, 2 runs (6 atoms, 576 k-points, 3,332-point k-mesh for the density of states): 46 to 47 s each on 4 vCPUs (AMD EPYC).", "Of these, the runs added for the analysis of the shells (methods run: r²SCAN) used 3.1 vCPU-minutes.", "Of these, the runs added for the analysis of the Fermi level (methods run: r²SCAN) used 3.1 vCPU-minutes.", "A calculation may also rest on runs that weren't added for it."]}}